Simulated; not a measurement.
{"formula": "C12H10Dy2O16", "space_group": "P-1", "property": "point defect", "of": {"defect": "S on O's site", "site": ["O", "2i", 0.1909, 0.4385, 0.4275]}, "method": {"name": "HSE06 supercell at one k-point, with the atoms held where r²SCAN+rVV10 left them after a search in PBEsol, and corrected for its size", "program": "VASP 6.6.1, with our DFT code for the band gap and the permittivities, and pydefect 0.10.1 for the correction"}, "notes": ["An electron that might trap itself beside it wasn't sought. Only the nearest neighbours are listed, so longer bonds may be left out.", "The remaining notes are on the crystal's structure and ground state.", "Dy is calculated as trivalent, with its 4f electrons held in the core, so their moment and levels are left out. Its PAW file is pslibrary's, regenerated with an added f projector that was set by agreement with VASP.", "The gap in r²SCAN+rVV10 is usually too narrow, but the 4f levels that are left out, above all Pr's and Tb's, can really lie inside a wide gap, and make the real one narrower still."], "caution": "Some of these results are doubtful; see the notes after them.", "values": {"host_band_gap_eV": 4.71, "stable_charges": [2, 1, 0, -1], "transition_levels": [{"charges": "+2/+1", "above_valence_band_eV": 0.28, "below_conduction_band_eV": 4.43}, {"charges": "+1/0", "above_valence_band_eV": 0.87, "below_conduction_band_eV": 3.84}, {"charges": "0/-1", "above_valence_band_eV": 4.25, "below_conduction_band_eV": 0.47}]}, "structure": {"cell": {"a": 6.016, "b": 8.541, "c": 8.862, "alpha": 110.51, "beta": 111.39, "gamma": 90.85}, "sites": [["Dy", "2i", 0.1937, 0.1473, 0.314], ["H", "2i", 0.0155, 0.1622, 0.6003], ["H", "2i", 0.1723, 0.7747, 0.5361], ["H", "2i", 0.2856, 0.8645, 0.9704], ["H", "2i", 0.2493, 0.5187, 0.171], ["H", "2i", 0.3121, 0.7765, 0.7881], ["C", "2i", 0.1808, 0.2061, 0.9361], ["C", "2i", 0.3519, 0.3555, 0.97], ["C", "2i", 0.3624, 0.5109, 0.0979], ["C", "2i", 0.3874, 0.5356, 0.51], ["C", "2i", 0.4919, 0.3439, 0.8714], ["C", "2i", 0.493, 0.8212, 0.2594], ["O", "2i", 0.0226, 0.8227, 0.5106], ["O", "2i", 0.041, 0.1212, 0.7787], ["O", "2i", 0.1802, 0.173, 0.0627], ["O", "2i", 0.1996, 0.8183, 0.8425], ["O", "2i", 0.1909, 0.4385, 0.4275], ["O", "2i", 0.4159, 0.9357, 0.2031], ["O", "2i", 0.4566, 0.1685, 0.5872], ["O", "2i", 0.4245, 0.6904, 0.609]], "relaxed_in": "r²SCAN+rVV10", "starting_structure": "a measured one from the Crystallography Open Database"}, "ground_state": {"method": "r²SCAN+rVV10", "program": "our DFT code", "energy_above_hull_meV_per_atom": 85, "magnetic_order_without_4f_moments": "none"}, "notes_on_the_results": {"notes": ["Charges from +2 to −4 were calculated, in a supercell of 120 atoms whose images lie 9.9 Å apart. There, at one mean-value k-point, away from Γ, VASP relaxed 25 defect structures with PBEsol, and then, with r²SCAN+rVV10, the best at each charge that the defect held. A relaxation stops, often at its first step in the second functional, once it is predicted to gain under 4 meV more in the first or 8 meV in the second, and that gain is counted. One that runs out of steps may have up to 50 meV left. The size correction (after Kumagai and Oba) uses a static permittivity of 4.2 to 6.7 by axis. Of three sites it is on the one that is lowest at a charge of 0, by 0.53 and 0.62 eV in PBEsol. Its other charges were started only there, and on another site its levels may differ. Of the eight sites that O has, only three were calculated.", "VASP then ran HSE06 on four of the defect's structures and on the perfect cell, with the atoms held. Those are the states that were stable in r²SCAN or might become so, and the hybrid hasn't tested any other charge. The valence-band top is the perfect cell's highest level, moved by r²SCAN's step from its k-point to the true top, and the gap of 4.7 eV is HSE06's by our DFT code. The 4f electrons of Dy are held in the core, so any band edge, level or trapping that they would bring is left out.", "As the Fermi level rises through the gap, the defect's charge goes from +2 to +1, then 0, then −1. (+2/+1) lies 0.28 eV above the valence-band top and 4.43 eV below the conduction-band bottom. (+1/0) lies 0.87 eV above the valence-band top and 3.84 eV below the conduction-band bottom. (0/−1) lies 4.25 eV above the valence-band top and 0.47 eV below the conduction-band bottom.", "Counting from the valence-band top, the study from r²SCAN+rVV10's energies, in the same gap, has (+2/+1) at 0.17 eV; (+1/0) at 1.04 eV; (0/−1) at 4.12 eV.", "At a charge of 0, it has 1 C at 1.65 Å, where O had 1 C at 1.24 Å, and lies 0.7 Å off the site. At a charge of −1, with one unpaired electron and 75% of the atoms' spin on one C, one S and two O, it has 1 C at 1.70 Å, where O had 1 C at 1.24 Å, and lies 0.8 Å off the site. At a charge of +1, with one unpaired electron and 64% of the atoms' spin on one S, it has 1 C at 1.68 Å, where O had 1 C at 1.24 Å, and lies 0.7 Å off the site. At a charge of +2, it has 1 C at 1.72 Å and 1 O at 1.75 Å, where O had 1 C at 1.24 Å, and lies 0.9 Å off the site, and 2 H atoms have moved 0.7 to 0.9 Å away from the defect's site.", "At a charge of +2, HSE06 leaves a force of 0.9 eV/Å, net of any in the perfect cell, on an atom, so that state might gain up to some tenths of an eV by relaxing.", "That near the valence-band top, and at so high a charge, (+2/+1) may not lie in the gap at all, given the error of the correction for the cell's size.", "In the study in r²SCAN, the last hole at a charge of +2 and +1 is bound hardly more deeply, if at all, than one that traps itself in the perfect crystal, which gains 1.04 eV with its self-interaction avoided. So it may belong or pass to the host, and those charges may not be stable. In the study in r²SCAN, the last electron at a charge of −1 is bound hardly more deeply, if at all, than one that traps itself in the perfect crystal, which gains perhaps 0.97 eV with its self-interaction avoided. So it may belong or pass to the host, and that charge may not be stable. HSE06 often makes so wide a gap too narrow, by a few tenths of an eV or, in the widest, by over 2 eV, so levels may lie further from one edge or both than is given, and one just inside the true gap may be missed."], "on_the_method": {"known_error": "This sort of defect wasn't checked systematically, but donors' levels deeper than 0.1 eV were 0.3 eV from measured ones on average, and anion vacancies' 0.5 eV."}}, "run_times": {"this_property": ["Our DFT code, r²SCAN single point, 2 runs (40 atoms): 8 s (36 k-points) and 19 s (120 k-points) on 16 vCPUs (AMD EPYC).", "Our DFT code, r²SCAN single point with band energies, 3 runs (40 atoms): from 11 s (36 k-points, bands at 37 k-points) to 18 s (36 k-points, bands at 113 k-points) on 16 vCPUs, summing to 43 s.", "Our DFT code, HSE06 single point with band energies (40 atoms, 18 k-points, bands at 3 k-points): 2.6 min on 16 vCPUs (AMD EPYC).", "Our DFT code, r²SCAN DFPT Γ-point phonons, permittivity and Born charges with their ground state (40 atoms, 36 k-points): 35 min on 16 vCPUs (AMD EPYC).", "pydefect, finite-size charge corrections, 27 runs: 2 to 4 s each on 4 vCPUs, summing to 75 s.", "Its runs, timed or not, include those on the perfect crystal, and the semilocal search for the defect's structures."]}}